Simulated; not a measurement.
{"formula": "RbMgZnCl5", "space_group": "C2/c", "property": "band gap", "method": {"name": "HSE06, without phonons or spin–orbit coupling, but for the values that name the coupling", "program": "dft"}, "notes": ["HSE06's band edges were sought on its k-mesh, at points where the ground state's bands lie at or near their edges, and where its own levels pointed to a narrower gap. So a place that symmetry doesn't fix is usually taken from those bands, and is only rough.", "Coordinates of k are in the reciprocal axes of the conventional cell."], "values": {"band_gap_eV": 5.97, "gap_type": "indirect, but nearly direct", "valence_top_at": "near k = (0, 0.22, 0)", "conduction_bottom_at": "Γ", "least_direct_gap_eV": 5.99, "least_direct_gap_at": "Γ", "band_gap_with_spin_orbit_eV": 5.97}, "structure": {"cell": {"a": 8.598, "b": 11.468, "c": 9.04, "beta": 111.7}, "sites": [["Rb", "4e", 0, 0.3462, 0.25], ["Mg", "4a", 0, 0, 0], ["Zn", "4e", 0, 0.6895, 0.25], ["Cl", "4e", 0, 0.0679, 0.25], ["Cl", "8f", 0.1097, 0.2008, 0.6047], ["Cl", "8f", 0.1929, 0.423, 0.9388]], "relaxed_in": "r²SCAN+rVV10", "starting_structure": "a calculated one from the Alexandria database"}, "ground_state": {"method": "r²SCAN+rVV10", "program": "dft", "energy_above_hull_meV_per_atom": 17, "band_gap_eV": 5.15, "magnetic_order": "none"}, "notes_on_the_results": {"notes": ["At their nearest, the two edges' k-points lie 0.12 Å⁻¹ apart.", "Spin–orbit coupling doesn't change the gap in r²SCAN on this structure, and so is taken not to change HSE06's."], "on_the_method": {"known_error": "In our tests on ten ionic halides to which it gave 4 to 6 eV, HSE06 was 1.1 to 2.6 eV narrower than the measured band gap."}}, "run_times": {"this_property": ["HSE06 single point with band energies (16 atoms, 18 k-points, bands at 5 k-points): 13 s on 16 vCPUs (AMD EPYC).", "r²SCAN single point (16 atoms, 24 k-points): 14 s on 4 vCPUs (Intel Xeon).", "r²SCAN single point (16 atoms, 100 k-points): 8 s on 16 vCPUs (Intel Xeon).", "r²SCAN single point with band energies (16 atoms, 24 k-points, bands at 73 k-points): 8 s on 16 vCPUs (AMD EPYC).", "r²SCAN single point with band energies (16 atoms, 24 k-points, bands at 24 k-points): 22 s on 4 vCPUs (Intel Xeon).", "r²SCAN+SOC single point with band energies (16 atoms, 24 k-points, with a search for the band edges over many further k-points): 10 s on 16 vCPUs (AMD EPYC).", "Together these used 13 vCPU-minutes.", "Of these, the runs added for a study of the band edges with spin–orbit coupling (methods run: r²SCAN, r²SCAN+SOC) used 9.3 vCPU-minutes.", "A calculation may also rest on runs that weren't added for it."]}}